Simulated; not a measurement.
{"formula": "BaScIn2", "space_group": "P4/mmm", "property": "relaxed structure and formation energy", "method": {"name": "r²SCAN", "program": "dft", "known_error": "On alloys and other crystals with few anions or none in our tests, it missed measured formation enthalpies by 0.05 eV per atom and volumes by 1.5% on average. Its competing phases and elements may have used any of our builds. Put on one zero, their energies agreed within 0.13 meV per atom in nine of ten, but about one magnetic run in fifty ended in another state."}, "notes": ["A learned potential took the relaxation's first steps, and DFT finished it. No distortion of lower symmetry was looked for, except any that an order of spins or orbitals brings, so the crystal may be unstable against one.", "The hull is built from a list of measured and predicted phases of these elements, in the same method. Most of those were relaxed by a learned potential and then loosely by DFT, which in a few left the potential's cell as it was.", "In our tests the cohesive energies of 22 transition metals missed by 0.4 eV per atom on average, and a compound carries its elements' errors in proportion.", "The states at the Fermi level are averaged over about 0.1 eV.", "Our list of phases has no other structure of this formula, so none was compared."], "structure": {"cell": {"a": 3.816, "c": 8.056}, "sites": [["Ba", "1a", 0, 0, 0], ["Sc", "1b", 0, 0, 0.5], ["In", "2h", 0.5, 0.5, 0.307]], "relaxed_in": "r²SCAN", "before_relaxation": {"source": "a calculated one from the Alexandria database", "space_group": "P4/mmm", "cell": {"a": 3.818, "c": 8.122}, "sites": [["Ba", "1a", 0, 0, 0], ["Sc", "1b", 0, 0, 0.5], ["In", "2h", 0.5, 0.5, 0.3046]]}}, "values": {"formation_energy_eV_per_atom": -0.507, "energy_above_hull_meV_per_atom": 62, "cohesive_energy_eV_per_atom": 3.22, "band_gap_eV": 0.0, "states_at_fermi_level_per_eV_per_atom": 0.74, "unenhanced_sommerfeld_coefficient_mJ_per_K2_per_mol_of_atoms": 1.74, "density_g_per_cm3": 5.83, "volume_Å3_per_atom": 29.33, "magnetic_order": "none", "dimensions_of_bonding": 3, "is_polar": false, "nearest_neighbours_Å": {"In–In": 3.11, "Sc–In": 3.11, "Ba–In": 3.66}, "neighbours": {"Ba": "8 In at 3.66 Å, 4 Ba at 3.82 Å and 2 Sc at 4.03 Å", "Sc": "8 In at 3.11 Å, 4 Sc at 3.82 Å and 2 Ba at 4.03 Å", "In": "1 In at 3.11 Å, 4 Sc at 3.11 Å and 4 Ba at 3.66 Å"}, "lowest_mixture_of_other_formulas": [{"formula": "BaIn2", "space_group": "Imma", "share_of_atoms": 0.375, "formation_energy_eV_per_atom": -0.655, "structure_is_from": "the Materials Project"}, {"formula": "Sc2In", "space_group": "P6_3/mmc", "share_of_atoms": 0.375, "formation_energy_eV_per_atom": -0.477, "structure_is_from": "the Materials Project"}, {"formula": "BaIn", "space_group": "Cmcm", "share_of_atoms": 0.25, "formation_energy_eV_per_atom": -0.579, "structure_is_from": "the Materials Project"}], "energy_above_that_mixture_meV_per_atom": 62}, "notes_on_the_results": {"notes": ["The formation energy is relative to bcc Ba, hcp Sc (ferromagnetic in r²SCAN, unlike the real metal; the moments lower that metal by about 40 meV per Sc atom) and tetragonal In.", "No lower state came from starting with parallel or opposed spins. The first, coarse run had moments, which died in the relaxation."]}, "run_times": {"relaxation_and_ground_state": ["The learned potential PET-MAD, first guess at the structure, which DFT may not use (4 atoms): 10 s on 4 vCPUs (AMD EPYC).", "r²SCAN single point, 10 runs: from 5 s (4 atoms, 294 k-points, light settings) to 15 s (8 atoms, 150 k-points, spin-polarised, light settings) on 4 vCPUs (AMD EPYC), summing to 95 s.", "r²SCAN relaxation, 2 runs (4 atoms, 300 k-points, spin-polarised, 5 steps): 19 to 23 s each on 4 vCPUs (AMD EPYC).", "r²SCAN relaxation (4 atoms, 1,960 k-points, 5 steps): 12 s on 16 vCPUs (AMD EPYC).", "r²SCAN single point with band energies (4 atoms, 384 k-points, bands at 175 k-points): 13 s on 4 vCPUs (AMD EPYC).", "Together these used 14 vCPU-minutes."]}}